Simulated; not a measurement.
{"formula": "Ca2VO4Cl", "space_group": "Pbcm", "property": "Bader charges", "method": {"name": "r²SCAN, with Bader's analysis of the density", "program": "our DFT code", "known_error": "In our tests on over 100 crystals, our DFT code's and VASP's mean charges of an element differed by 0.01 e in the median, and by about 0.3 e at most, in perchlorates, where our DFT code's match a calculation with all the electrons."}, "notes": ["A Bader charge is not an oxidation state: in a salt it's usually smaller, and in an alloy it also counts how the atoms share the space.", "Our own script averages the atoms' charges, and gives any maximum of the density on a bond between two like atoms of a non-metal or metalloid to those atoms.", "The remaining notes are on the crystal's structure and ground state.", "In our tests on thirteen oxides of pentavalent V, the gap in r²SCAN was from 13% narrower than the measured one to 30% wider, and more often wider."], "structure": {"cell": {"a": 6.291, "b": 7.13, "c": 11.036}, "sites": [["Ca", "4c", 0.1207, 0.25, 0], ["Ca", "4d", 0.3603, 0.528, 0.25], ["V", "4c", 0.6258, 0.25, 0], ["O", "8e", 0.2107, 0.5651, 0.0286], ["O", "8e", 0.464, 0.231, 0.624], ["Cl", "4d", 0.0146, 0.808, 0.25]], "relaxed_in": "r²SCAN", "starting_structure": "a measured one from the Crystallography Open Database"}, "values": {"mean_charges_e": {"Ca": 1.64, "V": 2.23, "O": -1.17, "Cl": -0.81}, "mean_basin_volumes_Å3": {"Ca": 12.3, "V": 7.2, "O": 15.4, "Cl": 30.2}}, "ground_state": {"method": "r²SCAN", "program": "our DFT code", "energy_above_hull_meV_per_atom": 0, "magnetic_order": "none"}, "run_times": {"this_property": ["Our DFT code, r²SCAN single point with Bader charges (32 atoms, 72 k-points): 17 s on 16 vCPUs (AMD EPYC)."]}}